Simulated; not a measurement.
{"formula": "CoNi8", "space_group": "I4/mmm", "property": "shifts of the vibrations at Γ with pressure", "method": {"name": "harmonic modes at Γ, from force constants by displacements in r²SCAN, in cells with 2% less and more volume, with the shape and atoms relaxed, in the same magnetic order", "program": "The DFT code, with our own scripts for the modes and their slopes", "known_error": "In our only test on a metal, Sb, the slope was nearly twice the measured one, while in 14 insulators without moments, half of 62 measured slopes, all under 10 cm⁻¹ per GPa, were met within 0.4."}, "notes": ["A Grüneisen parameter is −d ln ν/d ln V, and a slope is that times the frequency over the bulk modulus, both at zero pressure and 0 K.", "In our tests on 20 non-magnetic metals in r²SCAN, 1.5 times the k-points along each axis changed the highest line's Grüneisen parameter by 3% or less in 18, and by 10 and 14% in the other two.", "In our tests, two codes' Grüneisen parameters differed by up to 0.15 for lines above 170 cm⁻¹, and mostly by up to 0.4 for those from 90 to 150, and none under 90 was compared.", "The k-points can move a metal's low modes far: in our tests a denser mesh raised one by half in one metal, and made a large imaginary one real in another.", "The remaining notes are on the crystal's structure and ground state.", "r²SCAN can give a metal moments that are too large, or that the real one lacks, and can choose the wrong order."], "caution": "Some of these results are doubtful; see the notes after them.", "structure": {"cell": {"a": 7.366, "c": 3.49}, "sites": [["Co", "2a", 0, 0, 0], ["Ni", "8h", 0.3349, 0.3349, 0], ["Ni", "8i", 0.3323, 0, 0]], "relaxed_in": "r²SCAN", "starting_structure": "a calculated one from the Alexandria database"}, "values": {"highest_mode_slope_cm-1_per_GPa": 2.5, "highest_mode_gruneisen_parameter": 1.99, "least_gruneisen_parameter_of_modes_from_50_cm-1": 1.52, "modes": [{"frequency_cm-1": 189, "symmetry": "B2g", "allowed_in": "Raman", "gruneisen_parameter": 1.68, "slope_cm-1_per_GPa": 1.4, "kinetic_energy_and_motion": "Ni 100%"}, {"frequency_cm-1": 190, "symmetry": "Eu", "allowed_in": "infrared", "gruneisen_parameter": 1.71, "slope_cm-1_per_GPa": 1.4, "kinetic_energy_and_motion": "Ni 64%, Co 36%"}, {"frequency_cm-1": 190, "symmetry": "A2g", "allowed_in": "neither Raman nor infrared", "gruneisen_parameter": 1.79, "slope_cm-1_per_GPa": 1.5, "kinetic_energy_and_motion": "Ni 100%"}, {"frequency_cm-1": 192, "symmetry": "Eg", "allowed_in": "Raman", "gruneisen_parameter": 1.91, "slope_cm-1_per_GPa": 1.6, "kinetic_energy_and_motion": "Ni 100%"}, {"frequency_cm-1": 192, "symmetry": "B1u", "allowed_in": "neither Raman nor infrared", "gruneisen_parameter": 1.87, "slope_cm-1_per_GPa": 1.6, "kinetic_energy_and_motion": "Ni 100%"}, {"frequency_cm-1": 198, "symmetry": "Eu", "allowed_in": "infrared", "gruneisen_parameter": 1.75, "slope_cm-1_per_GPa": 1.6, "kinetic_energy_and_motion": "Ni 84%, Co 16%"}, {"frequency_cm-1": 200, "symmetry": "A2u", "allowed_in": "infrared", "gruneisen_parameter": 1.76, "slope_cm-1_per_GPa": 1.6, "kinetic_energy_and_motion": "Co 59%, Ni 41%"}, {"frequency_cm-1": 200, "symmetry": "A2g", "allowed_in": "neither Raman nor infrared", "gruneisen_parameter": 1.52, "slope_cm-1_per_GPa": 1.4, "kinetic_energy_and_motion": "Ni 100%"}, {"frequency_cm-1": 202, "symmetry": "B1g", "allowed_in": "Raman", "gruneisen_parameter": 1.79, "slope_cm-1_per_GPa": 1.6, "kinetic_energy_and_motion": "Ni 100%"}, {"frequency_cm-1": 243, "symmetry": "A2u", "allowed_in": "infrared", "gruneisen_parameter": 2.15, "slope_cm-1_per_GPa": 2.3, "kinetic_energy_and_motion": "Ni 70%, Co 30%"}, {"frequency_cm-1": 251, "symmetry": "Eu", "allowed_in": "infrared", "gruneisen_parameter": 2.41, "slope_cm-1_per_GPa": 2.7, "kinetic_energy_and_motion": "Ni 80%, Co 20%"}, {"frequency_cm-1": 251, "symmetry": "B2u", "allowed_in": "neither Raman nor infrared", "gruneisen_parameter": 2.38, "slope_cm-1_per_GPa": 2.7, "kinetic_energy_and_motion": "Ni 100%"}, {"frequency_cm-1": 260, "symmetry": "Eg", "allowed_in": "Raman", "gruneisen_parameter": 2.23, "slope_cm-1_per_GPa": 2.6, "kinetic_energy_and_motion": "Ni 100%"}, {"frequency_cm-1": 266, "symmetry": "B2g", "allowed_in": "Raman", "gruneisen_parameter": 2.29, "slope_cm-1_per_GPa": 2.7, "kinetic_energy_and_motion": "Ni 100%"}, {"frequency_cm-1": 267, "symmetry": "A1g", "allowed_in": "Raman", "gruneisen_parameter": 2.14, "slope_cm-1_per_GPa": 2.6, "kinetic_energy_and_motion": "Ni 100%"}, {"frequency_cm-1": 270, "symmetry": "B1g", "allowed_in": "Raman", "gruneisen_parameter": 2.08, "slope_cm-1_per_GPa": 2.5, "kinetic_energy_and_motion": "Ni 100%"}, {"frequency_cm-1": 278, "symmetry": "A1g", "allowed_in": "Raman", "gruneisen_parameter": 2.11, "slope_cm-1_per_GPa": 2.6, "kinetic_energy_and_motion": "Ni 100%"}, {"frequency_cm-1": 282, "symmetry": "Eu", "allowed_in": "infrared", "gruneisen_parameter": 1.99, "slope_cm-1_per_GPa": 2.5, "kinetic_energy_and_motion": "Ni 83%, Co 17%"}], "bulk_modulus_GPa": 224, "percent_change_of_axes_for_1_percent_of_volume": {"a": 0.32, "c": 0.35}}, "ground_state": {"method": "r²SCAN", "program": "dft", "energy_above_hull_meV_per_atom": 0, "magnetic_order": "ferromagnetic"}, "notes_on_the_results": {"notes": ["If it's really a metal, free electrons largely hide the infrared lines.", "A separate calculation of its harmonic spectrum, by frozen waves, found no imaginary mode at its own wavevectors."]}, "run_times": {"this_property": ["r²SCAN relaxation in a fixed cell, 7 runs (9 atoms, 1,029 k-points, spin-polarised): from 12 s (1 step) to 28 s (3 steps) on 16 vCPUs (AMD EPYC), summing to 2.2 min.", "r²SCAN finite-difference Γ-point phonons with their ground state, 3 runs (9 atoms, 1,029 k-points, spin-polarised): 6.4 to 7.8 min each on 16 vCPUs (AMD EPYC), summing to 21 min.", "Together these used 6.3 vCPU-hours."]}}